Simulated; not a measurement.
{"formula": "BaYAuTe3", "space_group": "P2_1/m", "property": "lattice thermal conductivity", "of": {"temperature_K": 300}, "method": {"name": "the phonons' Boltzmann equation with three-phonon, four-phonon and isotope scattering, and wave-like tunnelling between branches, on forces from r²SCAN+rVV10", "program": "The DFT code, phono3py 4.13 and FourPhonon 1.3, with our own scripts for the force constants", "known_error": "In our tests near 300 K, some in PBEsol, crystals that were too anharmonic for this method or had imaginary modes came out at 0.3 to 4 times the measured value."}, "notes": ["The crystal is taken as perfectly ordered, and any mixing of its elements on one kind of site, as in a solid solution, would usually lower the conductivity, and greatly if their masses differ widely.", "Wavevectors q are in the reciprocal axes of the conventional cell.", "The values leave out spin–orbit coupling.", "The remaining notes are on the crystal's structure and ground state.", "Without spin–orbit coupling, a narrow gap in r²SCAN+rVV10 of a compound of Sb, Te, Hg or Tl can be too wide as well as too narrow."], "caution": "Some of these results are doubtful; see the notes after them.", "structure": {"cell": {"a": 9.077, "b": 4.457, "c": 10.056, "beta": 105.08}, "sites": [["Ba", "2e", 0.1985, 0.25, 0.256], ["Y", "2e", 0.6796, 0.25, 0.1608], ["Au", "2e", 0.0823, 0.25, 0.5861], ["Te", "2e", 0.0978, 0.25, 0.8697], ["Te", "2e", 0.5565, 0.25, 0.8421], ["Te", "2e", 0.7471, 0.25, 0.4711]], "relaxed_in": "r²SCAN+rVV10", "starting_structure": "a calculated one from the Alexandria database"}, "values": {"conductivity_W_per_m_K": null}, "ground_state": {"method": "r²SCAN+rVV10", "program": "dft", "energy_above_hull_meV_per_atom": 18, "magnetic_order": "none"}, "notes_on_the_results": {"notes": ["The conductivity isn't settled, since at 300 K the calculated widths of its phonons are on average 58.5% of their frequencies, counting none as over 100%, and we trust this perturbation theory only up to 8%. The fitted force constants give no imaginary phonon.", "The solution itself came to 0.24 W/(m K), as a mean over directions. That and the figures below may be far off, and count as no values. In our tests, crystals that were too anharmonic mostly came out at 0.4 to 0.9 times their measured conductivities, but CuI at 4 times. The force constants were fitted to the forces in 118 randomly displaced supercells, with Born charges found by perturbation theory with r²SCAN.", "By direction, the solution came to 0.19 W/(m K) along a, 0.32 along b and 0.21 along c.", "The heat capacity is 1.24 MJ/(m³ K). In displacements as large as classical thermal motion's, the cubic forces are 24% of the harmonic ones. The strongest bonds set that figure, which says little of a loosely held atom. Over all the modes, most of which carry little heat, the phonons' widths are on average 58.5% of their frequencies. Four-phonon collisions make 29% of the scattering of those that carry the heat.", "Half of the heat is carried by phonons below 130 cm⁻¹, and nine tenths below 174, in a spectrum that reaches 192. Half is carried by free paths of over 0.85 nm, in modes that hold 5.2% of the heat capacity. Half is carried by phonons that are faster than 1.1 km/s, and half by those that live longer than 0.92 ps. These medians follow whichever modes still carry the heat, so more scattering can raise them.", "By frequency, in steps of 20 cm⁻¹ from zero, the shares of the heat are 9, 3, 12, 14, 8, 2, 6, 24, 16 and 5%. By branch, counted from the lowest at each wavevector, the first 6 carry 0, 8, 1, 2, 1 and 1%, and the other 30 together 88%.", "These are the 8 modes with the largest shares of the heat on this mesh of 735 wavevectors, each with its number of equivalent wavevectors, its frequency, speed and lifetime, and their joint share: branch 2 at q = (0, 0, 1/7), ×2, 7 cm⁻¹, 1.5 km/s, 21 ps, 3.3%; branch 2 at q = (1/7, 0, 0), ×2, 8 cm⁻¹, 1.5 km/s, 12 ps, 2.1%; branch 33 at q = (1/7, 1/15, −1/7), ×4, 152 cm⁻¹, 3.9 km/s, 1.0 ps, 1.3%; branch 34 at q = (1/7, 0, 0), ×2, 167 cm⁻¹, 4.2 km/s, 1.3 ps, 1.0%; branch 35 at q = (1/7, 1/15, 0), ×4, 169 cm⁻¹, 2.9 km/s, 1.1 ps, 0.8%; branch 2 at q = (1/7, 0, −1/7), ×2, 7 cm⁻¹, 0.99 km/s, 9.4 ps, 0.7%; branch 33 at q = (2/7, 1/15, −1/7), ×4, 156 cm⁻¹, 2.1 km/s, 1.2 ps, 0.5%; branch 32 at q = (2/7, 1/15, −2/7), ×4, 142 cm⁻¹, 1.9 km/s, 1.4 ps, 0.5%. The modes nearest Γ also stand for the longer waves that the mesh misses, so their shares, and those of the lowest frequencies, depend on the mesh. The four-phonon rates are sampled at random, so the lifetime and share of a mode that is scattered mostly that way can be far off.", "It would be 18% higher without four-phonon scattering, the same with one isotope of each element, and the same by relaxation times, which treat every collision as resisting the flow. Tunnelling between modes gives 71% of it, or 0.17 W/(m K), which is left out of the shares of the heat above. In grains of 100 nm, whose walls scatter every phonon, it is 0.24 W/(m K), or 100% as much. That includes 0.17 W/(m K) of tunnelling, which was calculated again with the walls' scattering added to the modes' widths. Of the heat in those grains, tunnelling aside, half is carried below 131 cm⁻¹ and nine tenths below 174, and the lowest three branches carry 8%. With tunnelling, the conductivity within such a grain is 0.19 W/(m K) along a, 0.32 along b and 0.21 along c. Tunnelling isn't calculated again for the mean values without four-phonon scattering and with one isotope of each element, but is held at 0.17 W/(m K).", "By the fitted force constants, the lowest optical mode at Γ is 6 cm⁻¹, moving the atoms mostly along b, with 71% of its kinetic energy on Au and 17% on Te; and the lowest mode of the waves that double the cell, at q = (1/2, 0, 0), is 2 cm⁻¹, moving the atoms mostly along b, with 94% of its kinetic energy on Au. Under 40 cm⁻¹ the fit can be off by tens of cm⁻¹, and can hide a weak instability. A mode can be low because its atoms are heavy, so these shares needn't show which atom is held most loosely.", "At 300 K its phonons are strongly damped. Heat then also shifts their frequencies, which is left out, and can change the value by a third or more.", "In its harmonic spectrum, by frozen waves, a mode at Γ or on the zone's boundary is too soft, beside the calculation's noise, to be sure of its frequency or that it's real.", "The remaining notes are on the crystal's structure and ground state.", "The crystal lies 18 meV per atom above another structure of this formula, one from Alexandria in space group Cmcm."]}, "run_times": {"this_property": ["Drawing of randomly displaced supercells: 2 s on 4 vCPUs (AMD EPYC).", "r²SCAN+rVV10 single point, 122 runs: from 10 s (48 atoms, 4 k-points) to 58 s (60 atoms, 8 k-points) on 16 vCPUs (Intel Xeon), summing to 46 min.", "r²SCAN DFPT permittivity and Born charges with their ground state (12 atoms, 100 k-points, 432-point k-mesh for the density and further k-points of its own for the field's response): 4.0 min on 16 vCPUs (Intel Xeon).", "phono3py and FourPhonon, phonon Boltzmann transport with three-phonon scattering and randomly sampled four-phonon processes, after a fit of force constants to given forces (12 atoms, 735 three-phonon q-points): 5.3 min on 16 vCPUs (AMD EPYC).", "Together these used 15 vCPU-hours."]}}